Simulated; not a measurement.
{"formula": "La2MgZnS5", "space_group": "Cmc2_1", "property": "Bader charges", "method": {"name": "r²SCAN, with Bader's analysis of the density", "program": "our DFT code", "known_error": "In our tests on over 100 crystals, our DFT code's and VASP's mean charges of an element differed by 0.01 e in the median, and by about 0.3 e at most, in perchlorates, where our DFT code's match a calculation with all the electrons."}, "notes": ["Sites are numbered by element in the order of the structure's list, and are given only where an element's atoms differ by 0.05 e or more.", "A Bader charge is not an oxidation state: in a salt it's usually smaller, and in an alloy it also counts how the atoms share the space.", "Our own script averages the atoms' charges, and gives any maximum of the density on a bond between two like atoms of a non-metal or metalloid to those atoms.", "The remaining notes are on the crystal's structure and ground state.", "The gap in r²SCAN is typically 20 to 30% too narrow, by our tests."], "structure": {"cell": {"a": 3.962, "b": 16.786, "c": 11.634}, "sites": [["La", "4a", 0, 0.1153, 0], ["La", "4a", 0, 0.1325, 0.3841], ["Mg", "4a", 0, 0.2045, 0.6759], ["Zn", "4a", 0, 0.4448, 0.2333], ["S", "4a", 0, 0.0493, 0.6332], ["S", "4a", 0, 0.2888, 0.0263], ["S", "4a", 0, 0.3123, 0.3279], ["S", "4a", 0, 0.3547, 0.687], ["S", "4a", 0, 0.4968, 0.9119]], "relaxed_in": "r²SCAN", "starting_structure": "a calculated one from the Alexandria database"}, "values": {"mean_charges_e": {"La": 1.94, "Mg": 1.71, "Zn": 0.93, "S": -1.3}, "charges_of_unlike_sites_e": {"S1": -1.16, "S2": -1.39, "S3": -1.39, "S4": -1.38, "S5": -1.19}, "mean_basin_volumes_Å3": {"La": 20.5, "Mg": 5.8, "Zn": 12.2, "S": 26.9}}, "ground_state": {"method": "r²SCAN", "program": "our DFT code", "energy_above_hull_meV_per_atom": 15, "magnetic_order": "none"}, "run_times": {"this_property": ["Our DFT code, r²SCAN single point with Bader charges (18 atoms, 120 k-points): 56 s on 4 vCPUs (AMD EPYC)."]}}